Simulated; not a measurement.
{"formula": "Gd2Mo4O15", "space_group": "P-1", "property": "orbital make-up of the electronic states", "method": {"name": "r²SCAN, with Löwdin's projections of the states", "program": "our DFT code", "known_error": "In our tests on 61 crystals, our DFT code and VASP agreed within 0.05 eV on a centre and 1 point on a share nine times in ten, but another choice of orbitals often changes a share by 10 to 60% of itself, and typically moves a centre by 0.1 eV, or by 0.3 for an early metal's d and 0.7 for a metal's p."}, "notes": ["Our DFT code projects the states on free atoms' orbitals, made orthogonal by Löwdin's method, and our own script averages over energy, so counts and shares are approximate.", "A shell's centre is the mean energy of the middle 80% of its filled states, over all its element's atoms, and its marks are the means around their 10% and 90% points. Its count includes its share of the bonds, so a formally empty shell has one too.", "What a shell has below the lowest energy that is counted, as in the 2s bands of N, O and F, is left out, so its count can be short.", "r²SCAN puts Gd's filled 4f states about 3 eV too high, and its empty ones too low.", "Energies are from the valence-band top, and states are counted down to −12 eV. A shell may have gaps between its marks, so its centre is a mean and needn't be a level. Weight in a distant band can pull a mark far out, and the centre too.", "The shares of the highest filled and the lowest empty state are means over any states that are degenerate with them. Those within 0.3 eV can differ, since a flatter band nearby can outweigh that state.", "The rest of the states lies in shells that aren't named, such as most elements' outer s, or in no orbital, as between the atoms. Most metals' empty p shells aren't projected on, so their neighbours' counts and shares take in part of that weight.", "The d shell of Gd is wide enough to take in part of the neighbours' states, so its weight in the filled states can be too high.", "These states are calculated without spin–orbit coupling, which would split Gd 4f.", "The remaining notes are on the crystal's structure and ground state.", "The gap in r²SCAN is typically 20 to 30% too narrow, by our tests.", "r²SCAN can choose the wrong magnetic order, or give one to a crystal that really has none."], "caution": "The crystal's structure or ground state is in some doubt; see the notes after the results.", "values": {"filled_shells": {"Gd 5d": {"electrons_per_atom": 1.1, "centre_eV": -2.95, "lower_mark_eV": -4.5, "upper_mark_eV": -1.1}, "Gd 4f": {"electrons_per_atom": 7.0, "centre_eV": -2.26, "lower_mark_eV": -2.7, "upper_mark_eV": -1.7}, "Mo 4d": {"electrons_per_atom": 3.4, "centre_eV": -3.81, "lower_mark_eV": -4.8, "upper_mark_eV": -2.5}, "O 2p": {"electrons_per_atom": 4.7, "centre_eV": -2.1, "lower_mark_eV": -4.3, "upper_mark_eV": -0.5}}, "shares_within_0.3_eV_of_the_valence_band_top_percent": {"O 2p": 97, "Mo 4d": 1, "Gd 4f": 1, "the rest": 2}, "shares_within_0.3_eV_of_the_conduction_band_bottom_percent": {"Mo 4d": 66, "O 2p": 29, "Gd 5d": 2, "the rest": 3}, "shares_of_the_highest_filled_state_percent": {"O 2p": 97, "Gd 5d": 1, "the rest": 1}, "shares_of_the_lowest_empty_state_percent": {"Mo 4d": 66, "O 2p": 28, "Gd 5d": 2, "the rest": 4}}, "structure": {"cell": {"a": 9.344, "b": 10.924, "c": 11.472, "alpha": 104.42, "beta": 109.26, "gamma": 108.98}, "sites": [["Gd", "2i", 0.2142, 0.5561, 0.5894], ["Gd", "2i", 0.2355, 0.7239, 0.1754], ["Gd", "2i", 0.3358, 0.1598, 0.7981], ["Mo", "2i", 0.0664, 0.3687, 0.2023], ["Mo", "2i", 0.0859, 0.8115, 0.4473], ["Mo", "2i", 0.0885, 0.032, 0.1818], ["Mo", "2i", 0.2666, 0.4823, 0.9188], ["Mo", "2i", 0.4153, 0.2771, 0.5187], ["Mo", "2i", 0.4765, 0.0654, 0.1337], ["O", "1a", 0, 0, 0], ["O", "2i", 0.0301, 0.4349, 0.3419], ["O", "2i", 0.0339, 0.6594, 0.4881], ["O", "2i", 0.0529, 0.4204, 0.8865], ["O", "2i", 0.0954, 0.0049, 0.8013], ["O", "2i", 0.1034, 0.1993, 0.666], ["O", "2i", 0.1085, 0.8783, 0.1671], ["O", "2i", 0.1199, 0.7132, 0.9491], ["O", "2i", 0.1485, 0.2452, 0.2251], ["O", "2i", 0.1892, 0.9655, 0.5939], ["O", "2i", 0.2197, 0.51, 0.1984], ["O", "2i", 0.2271, 0.8078, 0.3774], ["O", "2i", 0.2453, 0.1178, 0.3807], ["O", "2i", 0.2896, 0.5169, 0.7825], ["O", "2i", 0.3259, 0.1103, 0.1653], ["O", "2i", 0.3344, 0.3545, 0.9448], ["O", "2i", 0.3324, 0.786, 0.7524], ["O", "2i", 0.3409, 0.4035, 0.5474], ["O", "2i", 0.3836, 0.6447, 0.0655], ["O", "2i", 0.4156, 0.0596, 0.9602], ["O", "2i", 0.4159, 0.6649, 0.5213], ["O", "2i", 0.4535, 0.9268, 0.198], ["O", "2i", 0.4739, 0.2353, 0.6619]], "relaxed_in": "r²SCAN", "starting_structure": "a measured one from the Crystallography Open Database"}, "ground_state": {"method": "r²SCAN", "program": "our DFT code", "energy_above_hull_meV_per_atom": 0, "magnetic_order": "antiferromagnetic", "kind_of_order_is_decided_in_this_method": false}, "notes_on_the_results": {"notes": ["The remaining notes are on the crystal's structure and ground state.", "The magnetic order is undecided, since the lowest states are too close to rank with confidence."]}, "run_times": {"this_property": ["Our DFT code, r²SCAN single point with density of states (63 atoms, 36 k-points, 252-point k-mesh for the density of states, spin-polarised): 44 min on 16 vCPUs (AMD EPYC)."]}}